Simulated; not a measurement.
{"formula": "Ba5Te4Se", "space_group": "Immm", "property": "effective masses", "method": {"name": "r²SCAN+rVV10 without spin–orbit coupling or phonons, as the bare bands' conductivity masses, averaged over each edge's carriers at 300 K", "program": "The DFT code and BoltzTraP2 26.3.1", "known_error": "In our tests against HSE06 with spin–orbit coupling, r²SCAN's mean masses were 8% off for the electrons of 12 semiconductors and 13% off for the holes of nine, which were mostly too light."}, "notes": ["A carrier's mass is the harmonic mean over directions.", "The distance to the next band is the least at one k-point, among the states within 0.1 eV of the edge.", "Spin–orbit coupling on its heavy atoms can change the masses markedly.", "Coordinates of k are in the reciprocal axes of the conventional cell.", "The remaining notes are on the crystal's structure and ground state.", "The gap in r²SCAN+rVV10 is typically 20 to 30% too narrow, by our tests.", "With spin–orbit coupling a gap in r²SCAN+rVV10 is usually too narrow, so it needn't be nearer the real one than the gap without."], "structure": {"cell": {"a": 4.894, "b": 6.948, "c": 24.544}, "sites": [["Ba", "2a", 0, 0, 0], ["Ba", "4i", 0, 0, 0.2014], ["Ba", "4i", 0, 0, 0.4066], ["Te", "4j", 0.5, 0, 0.0997], ["Te", "4j", 0.5, 0, 0.3032], ["Se", "2d", 0.5, 0, 0.5]], "relaxed_in": "r²SCAN+rVV10", "starting_structure": "a calculated one from the Alexandria database"}, "values": {"electron_mass_mₑ": 0.42, "electron_masses_by_direction_mₑ": {"along b": 0.37, "along a": 0.41, "along c": 0.5}, "electron_density_of_states_mass_mₑ": 0.96, "effective_density_of_conduction_states_at_300_K_per_cm3": 2.4e+19, "conduction_bottom_at": "zone-boundary point k = (0.5, 0, 0.5)", "distance_to_the_next_conduction_band_eV": 0.06, "hole_mass_mₑ": 0.71, "hole_masses_by_direction_mₑ": {"along b": 0.59, "along a": 0.72, "along c": 0.88}, "hole_density_of_states_mass_mₑ": 1.1, "effective_density_of_valence_states_at_300_K_per_cm3": 2.9e+19, "valence_top_at": "Γ", "distance_to_the_next_valence_band_eV": 0.0}, "ground_state": {"method": "r²SCAN+rVV10", "program": "dft", "energy_above_hull_meV_per_atom": 12, "magnetic_order": "none"}, "run_times": {"this_property": ["r²SCAN+rVV10 single point with band energies (10 atoms, 25 k-points, bands at 32 k-points): 19 s on 4 vCPUs (AMD EPYC).", "r²SCAN+rVV10 single point with band energies, 5 runs (10 atoms, 25 k-points): from 20 s (bands at 320 k-points) to 35 s (bands at 135 k-points) on 16 vCPUs, summing to 2.2 min.", "BoltzTraP2, band interpolation and Boltzmann transport (10 atoms, 8 bands, 637 irreducible k-points): 11 s on 4 vCPUs (Intel Xeon).", "Together these used 37 vCPU-minutes."]}}